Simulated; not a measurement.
{"kind": "the pinning of a ferroelectric domain wall by a point defect", "material": "PbTiO₃", "phase": "the tetragonal perovskite (P4mm), whose non-polar parent is cubic", "condition": "on its own relaxed lattice", "wall": "head-to-tail 90° wall on (101)", "defect": "a vacancy of Pb paired with a vacancy of O, neutral", "site": "at (0, 0, 0) and (−0.5, −0.5, 0) of the non-polar parent's cell", "method": "Plane-wave PAW DFT at 0 K, with no applied field and no zero-point energy, in our DFT code, whose builds are named with the runs below. The main method is r²SCAN+rVV10, on whose forces the structures were relaxed. The periodic cell has 260 sites and two walls, and is 37 Å long. Its vectors are held at the clean cell's for each place. The defect repeats every 9.6 Å along the wall, one to 89 Å², and every energy is for that area. One wall was put at 7 places, 1.4 Å apart. At each, the defect began on its own site, wherever the switching had carried that, and its diffusion wasn't searched. Deep in a domain the defect lies 9.3 Å or more from either wall. Each time DFT relaxed it, the learned potential PET-MAD then relaxed 11 shaken copies, and DFT tried the lowest other forms that it found, and those from the wall's other places, if any. These walls slide easily, so each was held in place by one weighted sum of the polar shifts about it, with steps that PET-MAD proposed, and the barriers are read from those seven energies, which makes them lower bounds. At the lowest place the wall was then let go. The values in r²SCAN, PBEsol, LDA and HSE06 are single points on the main method's structures, which tend to agree better than separate relaxations would. In one test such points' barriers in the LDA and HSE06 changed by 15 mJ/m² with the cell's length, which is more than this wall's whole barrier, so those aren't given. Our DFT code's energies are on a shifted 2×2×1 k-mesh, at a cutoff of 540 eV (510 in HSE06). Its search for lower electronic states was on for each of those points, which were closed shells, without spin.", "numerical_checks": "For 55 cases in AlN, GaN and ZnO, a cell of 1.5 or 2 times the area, with longer columns, changed 54 bindings by 0.012 eV on average (7% of their mean size, and 0.15 eV at most, though some under 0.04 eV rose by half or more), and one by 0.22 eV, or 46% (GaN's N vacancy with a charge of +3, which took another form in the wider cell). But the barrier through the defect, less the clean wall's, fell in 46 of the 47 that have one, on average by about 100% of its mean size, and in nine enough to change its sign. For three defects in PbTiO₃, at 2.25 times the area, those two changes were 27% and 87%. For six at HfO₂'s Pbca wall, at twice the area, they were 7% and 104%, and for a charged vacancy the second changed sign. At another of HfO₂'s (010) walls three bindings fell by 8 to 38%, most for a charged vacancy that had held the wall partway through a step. So barriers, and such bindings, hold only for the cell that is named. Other walls of fluorites, and the niobates, hadn't been compared so. In 16 cases VASP's bindings on the same structures differed by 4% on average. Three times as many shaken copies changed none of 15 defects in AlN, HfO₂ and PbTiO₃ by over 1 meV, but shakes can miss a lower form altogether. Only fluorites can have had such starts, and the method says if they did. ", "series": ["The head-to-tail 90° wall on (101), in PbTiO₃, on its own relaxed lattice, with a defect at (0, 0, 0) and (−0.5, −0.5, 0) of the non-polar parent's cell, in a supercell of 260 sites, changing the defect"], "lab_check": "No measured barrier or binding energy was found, nor any directly measured wall energy, so those are unchecked. The check on walls' widths was missed. In the main method PbTiO₃'s 90° wall has a width 2ξ of 3.5 Å, against 10 to 15 Å imaged at room temperature (65 to 77% less), and its energy of 70 mJ/m² is 40% above an estimate from those images (both as quoted in arXiv:cond-mat/0109257). Its 180° wall on SrTiO₃'s lattice goes from −90% to +90% in 1.4 cells, against 2 to 3 (arXiv:2209.01912). BaTiO₃'s 90° wall couldn't be compared, since its unstrained tetragonal phase is unstable at 0 K. PbTiO₃'s c/a is 1.086 in the main method and 1.167 in plain r²SCAN, against 1.064 at room temperature (2 and 10% more; doi:10.1107/S2052520616005114). Fe paired with an oxygen vacancy pins walls more than Nb does, as the hardening of PZT suggests (PMC5458888).", "frame": "The wall lies in the xy plane, with the domain A above it and B below, and a step moves it upwards, so that B grows. From the non-polar parent, A's cations are shifted against its anions towards +x, and B's towards −x, and at a 90° wall both towards +z as well. A row is a line of atoms along x.", "meanings": "The binding energy is how far the lowest of the wall's places lies below the defect deep in the domain that it prefers. It's about zero or negative for a defect that repels the wall. The highest climb is the largest rise from any place to a later one as the wall passes, where steps beyond those calculated are taken to have the clean barrier.", "binding_energy_eV": {"r²SCAN+rVV10": 0.285, "r²SCAN": 0.297, "PBEsol": 0.254, "LDA": 0.231, "HSE06": 0.332}, "energy_deep_in_B_less_that_deep_in_A_eV": {"r²SCAN+rVV10": 0.385, "r²SCAN": 0.381, "PBEsol": 0.4, "LDA": 0.534, "HSE06": 0.421}, "clean_wall's_barrier_eV": {"r²SCAN+rVV10": 0.043, "r²SCAN": 0.047, "PBEsol": 0.047}, "highest_climb_to_pass_the_defect_upwards_and_downwards_eV": {"r²SCAN+rVV10": [0.712, 0.328], "r²SCAN": [0.725, 0.344], "PBEsol": [0.701, 0.301]}, "as_the_wall_passes": {"states": ["defect deep in A", "wall 3.6 Å below the pair's middle", "wall 2.4 Å below the pair's middle", "wall 0.8 Å below the pair's middle", "wall 0.6 Å above the pair's middle", "wall 2.1 Å above the pair's middle", "wall 3.4 Å above the pair's middle", "wall 4.9 Å above the pair's middle", "defect deep in B"], "energies_eV": {"r²SCAN+rVV10": [0.0, -0.237, -0.285, -0.233, -0.062, 0.173, 0.291, 0.364, 0.385], "r²SCAN": [0.0, -0.245, -0.297, -0.247, -0.077, 0.166, 0.291, 0.365, 0.381], "PBEsol": [0.0, -0.216, -0.254, -0.192, -0.021, 0.211, 0.32, 0.389, 0.4], "LDA": [0.0, -0.203, -0.231, -0.122, 0.358, 0.561, 0.534], "HSE06": [0.0, -0.274, -0.332, -0.266, 0.202, 0.444, 0.421]}}, "in_r²SCAN+rVV10": {"clean_wall_energy_mJ_per_m2": 69, "single_domain": {"lattice_Å": {"a": 3.875, "c": 4.21}, "change_of_polarisation_as_the_wall_passes_by_Berry_phases_µC_per_cm2": 142.2}, "deep_in_A": {"a vacancy of Pb": {"distances_of_the_nearest_counter_ions_from_the_empty_site_Å": [2.61, 2.61, 2.62, 2.64, 2.8, 2.83]}, "a vacancy of O": {"distances_of_the_nearest_counter_ions_from_the_empty_site_Å": [2.39, 2.58, 2.76, 2.81, 2.88, 4.19]}, "from_the_first_part_to_the_second_Å": [0.94, 1.94, -1.8], "furthest_move_of_a_host_atom": "Ti, by 0.63 Å"}, "deep_in_B": {"a vacancy of Pb": {"distances_of_the_nearest_counter_ions_from_the_empty_site_Å": [2.58, 2.59, 2.66, 2.69, 2.83, 2.85]}, "a vacancy of O": {"distances_of_the_nearest_counter_ions_from_the_empty_site_Å": [2.21, 2.25, 2.66, 2.66, 3.23, 4.21]}, "from_the_first_part_to_the_second_Å": [1.93, 1.94, -1.81], "furthest_move_of_a_host_atom": "Ti, by 0.29 Å"}, "at_the_lowest_of_the_wall's_places": {"a vacancy of Pb": {"distances_of_the_nearest_counter_ions_from_the_empty_site_Å": [2.63, 2.68, 2.7, 2.73, 2.75, 2.78]}, "a vacancy of O": {"distances_of_the_nearest_counter_ions_from_the_empty_site_Å": [2.21, 2.59, 2.8, 2.84, 2.9, 4.15]}, "from_the_first_part_to_the_second_Å": [1.05, 1.94, -1.8], "furthest_move_of_a_host_atom": "Ti, by 0.40 Å"}}, "from_the_last_filled_level_to_the_first_empty_one_on_the_k-mesh_deep_in_A_deep_in_B_and_at_the_lowest_place_eV": {"r²SCAN+rVV10": [2.23, 2.29, 2.25], "HSE06": [3.11, 3.18, 3.14], "with_the_walls_and_no_defect": {"r²SCAN+rVV10": 2.36, "HSE06": 3.27}}, "structure_in_r²SCAN+rVV10": {"about": "The atoms within 3.9 Å of the first-named part of the defect at the lowest of the wall's places, in Å from it.", "atoms": ["O -0.007 -0.002 2.625", "O 1.376 2.013 1.101", "O 1.371 -2.021 1.151", "O 2.696 0.039 -0.398", "O -1.534 1.983 1.129", "O -1.561 -2.007 1.130", "O 1.130 -1.989 -1.783", "O -3.109 -0.008 -0.359", "O -1.740 1.927 -1.801", "O -1.786 -1.939 -1.795", "O -0.298 0.030 -3.186", "Ti 0.262 1.880 2.692", "Ti 0.257 -1.886 2.740", "Ti 2.778 -1.867 -0.061", "Ti -2.800 1.928 -0.064", "Ti -2.825 -1.941 -0.060", "Ti -0.254 -1.859 -2.905", "Ti 2.900 1.916 0.015", "Pb -2.451 0.010 2.858", "Ti -0.600 1.935 -3.261", "Pb 0.140 -3.838 0.080"]}, "run_times": ["r²SCAN+rVV10 relaxation of the unit cell in our DFT code, with starts or steps proposed by the learned potential PET-MAD, and its Berry phases (5 atoms): 31 s on 8 vCPUs (AMD EPYC).", "r²SCAN+rVV10 relaxations and elastic bands of a clean wall in our DFT code, with starts or steps proposed by the learned potential PET-MAD (65 atoms): 1,743 s on 8 vCPUs (AMD EPYC).", "r²SCAN+rVV10 single points in our DFT code, with a search for lower electronic states (65 atoms): 338 s on 8 vCPUs (AMD EPYC).", "r²SCAN+rVV10 relaxations of the clean wall in the defect's cell, in our DFT code, with starts or steps proposed by the learned potential PET-MAD (260 atoms): 1,475 s on 32 vCPUs (AMD EPYC).", "r²SCAN+rVV10 relaxations of the defect with the wall at one place, in our DFT code, with starts or steps proposed by the learned potential PET-MAD, 10 runs (258 atoms): 960 to 6,748 s each on 16 vCPUs (AMD EPYC, AMD EPYC 9755, Intel Xeon, Intel Xeon 6975P-C).", "r²SCAN+rVV10 relaxations in our DFT code, where the defect's forms at the wall's places differed, from each other's: 8 s on 16 vCPUs (AMD EPYC).", "r²SCAN+rVV10 single points in our DFT code, with a search for lower electronic states, 2 runs (258 to 260 atoms): 1,454 to 4,027 s each on 16 vCPUs (AMD EPYC).", "r²SCAN single points in our DFT code, with a search for lower electronic states, 2 runs (258 to 260 atoms): 1,357 to 3,957 s each on 16 vCPUs (AMD EPYC, Intel Xeon).", "PBEsol single points in our DFT code, with a search for lower electronic states, 2 runs (258 to 260 atoms): 357 to 1,510 s each on 16 vCPUs (AMD EPYC, Intel Xeon).", "LDA single points in our DFT code, with a search for lower electronic states, 2 runs (258 to 260 atoms): 306 to 1,193 s each on 16 vCPUs (AMD EPYC).", "HSE06 single points in our DFT code, with a search for lower electronic states (260 atoms): 188 s on one H200.", "HSE06 single points in our DFT code, with a search for lower electronic states (258 atoms): 372 s on one H100."]}